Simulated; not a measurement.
{"formula": "Ca5TaN4F2", "space_group": "Amm2", "property": "orbital make-up of the electronic states", "method": {"name": "r²SCAN, with Löwdin's projections of the states", "program": "our DFT code", "known_error": "In our tests on 61 crystals, our DFT code and VASP agreed within 0.05 eV on a centre and 1 point on a share nine times in ten, but another choice of orbitals often changes a share by 10 to 60% of itself, and typically moves a centre by 0.1 eV, or by 0.3 for an early metal's d and 0.7 for a metal's p."}, "notes": ["Our DFT code projects the states on free atoms' orbitals, made orthogonal by Löwdin's method, and our own script averages over energy, so counts and shares are approximate.", "A shell's centre is the mean energy of the middle 80% of its filled states, over all its element's atoms, and its marks are the means around their 10% and 90% points. Its count includes its share of the bonds, so a formally empty shell has one too.", "What a shell has below the lowest energy that is counted, as in the 2s bands of N, O and F, is left out, so its count can be short.", "Energies are from the valence-band top, and states are counted down to −12 eV. A shell may have gaps between its marks, so its centre is a mean and needn't be a level. Weight in a distant band can pull a mark far out, and the centre too.", "The shares of the highest filled and the lowest empty state are means over any states that are degenerate with them. Those within 0.3 eV can differ, since a flatter band nearby can outweigh that state.", "The empty d shell of Ca is projected on for the shares, and not for the counts.", "The d shell of Ca is wide enough to take in part of the neighbours' states, so its weight in the filled states can be too high.", "These states are calculated without spin–orbit coupling, which would split Ta 5d.", "The remaining notes are on the crystal's structure and ground state.", "r²SCAN can choose the wrong magnetic order, or give one to a crystal that really has none."], "caution": "Some of these results are doubtful; see the notes after them.", "values": {"filled_shells": {"Ta 5d": {"electrons_per_atom": 2.9, "centre_eV": -4.31, "lower_mark_eV": -4.7, "upper_mark_eV": -3.6}, "N 2p": {"electrons_per_atom": 4.6, "centre_eV": -3.35, "lower_mark_eV": -4.5, "upper_mark_eV": -2.3}, "F 2p": {"electrons_per_atom": 5.8, "centre_eV": -7.92, "lower_mark_eV": -8.3, "upper_mark_eV": -7.4}}, "shares_within_0.3_eV_of_the_valence_band_top_percent": {"Ca 3d": 42, "N 2p": 11, "Ta 5d": 3, "F 2p": 2, "the rest": 43}, "shares_within_0.3_eV_of_the_conduction_band_bottom_percent": {"Ca 3d": 44, "N 2p": 8, "Ta 5d": 6, "F 2p": 1, "the rest": 41}, "shares_of_the_highest_filled_state_percent": {"Ca 3d": 36, "N 2p": 13, "F 2p": 2, "the rest": 48}, "shares_of_the_lowest_empty_state_percent": {"Ca 3d": 55, "Ta 5d": 8, "N 2p": 6, "F 2p": 2, "the rest": 29}}, "structure": {"cell": {"a": 6.943, "b": 9.636, "c": 5.789}, "sites": [["Ca", "2a", 0, 0, 0], ["Ca", "8f", 0.2705, 0.1762, 0.4983], ["Ta", "2b", 0.5, 0, 0.0085], ["N", "4c", 0.2759, 0, 0.2105], ["N", "4e", 0.5, 0.1669, 0.8122], ["F", "4d", 0, 0.2226, 0.8186]], "relaxed_in": "r²SCAN", "starting_structure": "a calculated one from the Alexandria database"}, "ground_state": {"method": "r²SCAN", "program": "our DFT code", "energy_above_hull_meV_per_atom": 81, "magnetic_order": "antiferromagnetic"}, "notes_on_the_results": {"notes": ["The rest of the states lies in shells that aren't named, such as most elements' outer s, or in no orbital, as between the atoms. At the valence-band top and conduction-band bottom it is so large that the named shells are a poor description. Most metals' empty p shells aren't projected on, so their neighbours' counts and shares take in part of that weight.", "The remaining notes are on the crystal's structure and ground state.", "Each spin is spread over several atoms or lies between them. The spin density's absolute value adds up to 0.94 μB per formula unit, and the moments within atomic spheres, without their signs, to 0.19. The state that counts as parallel spins has a net moment of 1.00 μB per formula unit."]}, "run_times": {"this_property": ["Our DFT code, r²SCAN single point with density of states, 2 runs (24 atoms, 75 k-points, 480-point k-mesh for the density of states, spin-polarised): 3.9 to 7.2 min each on 16 vCPUs (Intel Xeon).", "Of these, the runs added for the analysis of the shells (methods run: r²SCAN) used 1.9 vCPU-hours.", "Of these, the runs added for the analysis of the band edges (methods run: r²SCAN) used 62 vCPU-minutes.", "A calculation may also rest on runs that weren't added for it."]}}